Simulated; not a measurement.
{"formula": "Y2Pt3AuGa4", "space_group": "P-4m2", "property": "electric field gradients and quadrupole couplings", "method": {"name": "r²SCAN", "program": "dft", "known_error": "These runs use's own PAW data, which differ from the ground state's."}, "notes": ["The gradients are for atoms at rest. Vzz is the tensor's principal value of largest size. A coupling is the size of eQVzz/h, for the isotope's tabulated quadrupole moment Q (Stone, IAEA, INDC(NDS)-0833, 2021). A site's number counts its element's sites in the structure's order.", "Spin–orbit coupling is left out, which can move the gradients at and beside Pt and Au. In our tests it moved some heavy elements' by next to nothing, and Bi's in Bi₂Se₃ by over half."], "caution": "Some of these results are doubtful; see the notes after them.", "values": {"sites": {"Y": {"Vzz_1e21_V_per_m2": 4.59, "asymmetry": 0.15}, "Pt1": {"Vzz_1e21_V_per_m2": -3.11, "asymmetry": 0.0}, "Pt2": {"Vzz_1e21_V_per_m2": -1.4, "asymmetry": 0.83}, "Au": {"Vzz_1e21_V_per_m2": 6.49, "asymmetry": 0.0, "Vzz_axis": "along c", "isotope": "197Au", "quadrupole_coupling_size_MHz": 85.8, "highest_NQR_line_MHz": 42.9}, "Ga1": {"Vzz_1e21_V_per_m2": -2.31, "asymmetry": 0.0, "isotope": "69Ga", "quadrupole_coupling_size_MHz": 9.55, "highest_NQR_line_MHz": 4.78}, "Ga2": {"Vzz_1e21_V_per_m2": -2.4, "asymmetry": 0.0, "isotope": "69Ga", "quadrupole_coupling_size_MHz": 9.94, "highest_NQR_line_MHz": 4.97}, "Ga3": {"Vzz_1e21_V_per_m2": -4.19, "asymmetry": 0.79, "isotope": "69Ga", "quadrupole_coupling_size_MHz": 17.3, "highest_NQR_line_MHz": 9.53}}}, "structure": {"cell": {"a": 4.226, "c": 10.459}, "sites": [["Y", "2g", 0, 0.5, 0.2583], ["Pt", "1a", 0, 0, 0], ["Pt", "2g", 0, 0.5, 0.6326], ["Au", "1b", 0.5, 0.5, 0], ["Ga", "1c", 0.5, 0.5, 0.5], ["Ga", "1d", 0, 0, 0.5], ["Ga", "2g", 0, 0.5, 0.8637]], "relaxed_in": "r²SCAN", "starting_structure": "a calculated one from the Alexandria database"}, "ground_state": {"method": "r²SCAN", "program": "dft", "energy_above_hull_meV_per_atom": 26, "magnetic_order": "none"}, "notes_on_the_results": {"notes": ["At Au, a coarser mesh of k-points changes the gradient by 8%.", "By Löwdin's projections in the DFT code, Au's d orbitals hold 9.57 electrons, and dxy + dx²−y² − (dxz + dyz)/2 − dz² is +0.01, with z along the axis of Vzz. These counts move charge from anions to cations, so they compare only between sites with like neighbours, and to about 0.03 electron. A positive imbalance makes Vzz more positive, but uneven p orbitals, which aren't counted, often outweigh it.", "The gradient at Pt1 and Pt2 is what is left of large parts that cancel.", "The gradient at Au is less sure than the known error says. Those of linear gold(I) were 11 to 38% too small, and those of square-planar gold(III) up to 1.9 mm/s off, most of all where the measured one is near zero.", "At Y, Pt1, Pt2, Ga1, Ga2 and Ga3, a coarser mesh of k-points may change the gradient by up to a quarter, or by 0.04 × 10²¹ V/m² where it is small.", "We haven't compared a gradient at Pt1 and Pt2 with measurement, so the known error doesn't cover it.", "Where the asymmetry is near 1, Vzz's sign and axis say little."]}, "run_times": {"this_property": ["r²SCAN single point with electric field gradients (10 atoms, 2,250 k-points): 87 s on 4 vCPUs (Intel Xeon).", "r²SCAN single point with electric field gradients on a coarser k-mesh as a check (10 atoms, 968 k-points): 44 s on 4 vCPUs (Intel Xeon).", "r²SCAN single point (10 atoms, 486 k-points): 43 s on 4 vCPUs (AMD EPYC).", "Together these used 12 vCPU-minutes."]}}